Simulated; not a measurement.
{"formula": "CaSn(CO3)2", "space_group": "R-3", "property": "lattice thermal conductivity", "of": {"temperature_K": 300}, "method": {"name": "harmonic phonons by finite displacements in r²SCAN", "program": "Our DFT code for the forces and phonopy 4.13 for the interpolation, with our own scripts for the force constants and sums", "known_error": "In our tests of r²SCAN, 11 of 136 crystals with a measured structure had an imaginary mode, and in 7 crystals whose lowest mode was at 20i to 73i cm⁻¹, VASP's lay within 9 cm⁻¹ of it."}, "notes": ["Wavevectors q are in the reciprocal axes of the conventional cell.", "The values leave out spin–orbit coupling.", "The remaining notes are on the crystal's structure and ground state.", "The gap in r²SCAN is typically 20 to 30% too narrow, by our tests."], "caution": "Some of these results are doubtful; see the notes after them.", "values": {"conductivity_W_per_m_K": null}, "structure": {"cell": {"a": 5.108, "c": 17.47}, "sites": [["Ca", "3a", 0, 0, 0], ["Sn", "3b", 0, 0, 0.5], ["C", "6c", 0, 0, 0.2528], ["O", "18f", 0.0253, 0.2637, 0.7474]], "relaxed_in": "r²SCAN", "starting_structure": "a calculated one from the Alexandria database"}, "ground_state": {"method": "r²SCAN", "program": "our DFT code", "energy_above_hull_meV_per_atom": 112, "magnetic_order": "none"}, "notes_on_the_results": {"notes": ["No conductivity was calculated, since the Boltzmann equation needs every phonon to be real.", "There are imaginary modes at 3 of the 4 wavevectors that were calculated. The lowest calculated mode is 97i cm⁻¹ at q = (0, 1/2, 1). It has 72% of its kinetic energy on O and 11% on Ca. O moves furthest. So the crystal would distort at 0 K, unless zero-point motion prevents it. Heat can make such a structure stable, which harmonic phonons can't show."]}, "run_times": {"this_property": ["Our DFT code, r²SCAN single point, 13 runs (10 atoms, 128 k-points): 7 to 21 s each on 4 vCPUs, summing to 3.4 min.", "Our DFT code, r²SCAN single point, 38 runs (20 atoms, 64 k-points): 7 to 12 s each on 16 vCPUs, summing to 5.5 min.", "Our DFT code, r²SCAN DFPT permittivity and Born charges with their ground state (10 atoms, 81 k-points, further k-points of its own for the field's response): 8 s on 16 vCPUs (AMD EPYC).", "phonopy, phonon spectrum and thermal properties from given force constants (10 atoms): 5 s on 4 vCPUs (AMD EPYC).", "phonopy, phonon density of states from given force constants (10 atoms): 3 s on 4 vCPUs (AMD EPYC).", "Together these used 1.7 vCPU-hours."]}}